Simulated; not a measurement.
{"formula": "Na5TlF6", "space_group": "C2/m", "property": "refractive index and optical absorption", "method": {"name": "r²SCAN by independent particles, moved to HSE06's gap, without excitons, local fields, phonons or spin–orbit coupling", "program": "dft", "known_error": "In our tests on 54 crystals with direct gaps over 1.2 eV, it missed the refractive index measured below the gap by 3% on average, while Abbe numbers were about a quarter too high, and absorption near the edge was often only half the measured."}, "notes": ["If p, d or f levels of Tl form a band edge, spin–orbit coupling mixes them, which can shrink the spread between polarisations.", "The onsets share the error of HSE06's gap. In our tests on ten halides of Tl or Pb, HSE06 without spin–orbit coupling missed the measured gap by 0.3 eV on average, either way.", "In our tests on five halides of Tl or Pb, HSE06's gap with the coupling was 0.4 to 1.0 eV narrower than the measured one.", "Coordinates of k are in the reciprocal axes of the conventional cell.", "The remaining notes are on the crystal's structure and ground state.", "Without spin–orbit coupling, the gap in r²SCAN of a halide of Tl or Pb is typically about 10% too narrow.", "With spin–orbit coupling a gap in r²SCAN is usually too narrow, so it needn't be nearer the real one than the gap without."], "caution": "Some of these results are doubtful; see the notes after them.", "structure": {"cell": {"a": 5.917, "b": 10.205, "c": 5.879, "beta": 109.97}, "sites": [["Na", "2a", 0, 0, 0], ["Na", "4g", 0, 0.3355, 0], ["Na", "4h", 0, 0.1678, 0.5], ["Tl", "2d", 0, 0.5, 0.5], ["F", "4i", 0.2292, 0, 0.7746], ["F", "8j", 0.2265, 0.1836, 0.2403]], "relaxed_in": "r²SCAN", "starting_structure": "a calculated one from the Alexandria database"}, "values": {"refractive_index_at_long_wavelengths": 1.53, "electronic_permittivity": 2.34, "refractive_index_at_589_nm": 1.55, "birefringence_at_long_wavelengths": 0.002, "birefringence_at_589_nm": 0.002, "abbe_number": 34, "onset_of_direct_absorption_at_1_per_μm_eV": 5.59, "onset_above_band_gap_eV": 0.16, "onset_of_direct_absorption_at_10_per_μm_eV": 5.93, "direct_absorption_at_589_nm_per_μm": 0, "efficiency_of_an_ideal_solar_cell_0.5_μm_thick_by_direct_absorption_percent": 0.0}, "ground_state": {"method": "r²SCAN", "program": "dft", "energy_above_hull_meV_per_atom": 63, "magnetic_order": "none"}, "notes_on_the_results": {"notes": ["Every transition is moved up by 0.77 eV, which makes the least direct gap 5.59 eV, as in HSE06. The band gap in HSE06 is 5.43 eV, and without phonons nothing is absorbed between the two.", "The transition across r²SCAN's least direct gap, at the zone-boundary point k = (0, 0, 0.5), is allowed: its Kane energy 2|p|²/m is 2.17 eV, as a mean over polarisations.", "Some polarisation reaches 1 per μm at 5.59 eV, and at 5.92 eV all of them do, a spread of 0.33 eV. The first polarisation lies perpendicular to the ab plane and the last along b, 90° apart.", "Up to 13 eV, the mean ε₂, smoothed by 0.1 eV, has 5 peaks, of which the lowest in energy and the most prominent are 3.9 at 6.2 eV, 2.8 at 7.0 eV, 2.1 at 9.4 eV and 1.1 at 12.0 eV.", "Spin–orbit coupling, which is left out, narrows the least direct gap by 0.20 eV, and may move the onsets by as much."]}, "run_times": {"this_property": ["HSE06 single point with band energies (12 atoms, 36 k-points, bands at 4 k-points): 11 s on 16 vCPUs (Intel Xeon).", "r²SCAN single point with independent-particle optics (12 atoms, 96 k-points, 24-point k-mesh for the optics, 87 bands, k·p interpolation between the k-points): 73 s on 4 vCPUs (Intel Xeon).", "r²SCAN single point with independent-particle optics (12 atoms, 96 k-points, 1 k-point for the optics, 24 empty bands): 28 s on 4 vCPUs (Intel Xeon).", "Together these used 9.7 vCPU-minutes."]}}